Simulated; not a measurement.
{"formula": "Sc6Ni5Sn", "space_group": "Cmmm", "property": "electric field gradients and quadrupole couplings", "method": {"name": "r²SCAN", "program": "our DFT code", "known_error": "In our tests on 74 crystals, 83 quadrupole couplings of various elements lay typically 10% from the measured ones, and within 25% four times in five, though small ones can be far off."}, "notes": ["The gradients are for atoms at rest. Vzz is the tensor's principal value of largest size. A coupling is the size of eQVzz/h, for the isotope's tabulated quadrupole moment Q (Stone, IAEA, INDC(NDS)-0833, 2021). A site's number counts its element's sites in the structure's order.", "Spin–orbit coupling is left out, which can move the gradients at and beside Sn. In our tests it moved some heavy elements' by next to nothing, and Bi's in Bi₂Se₃ by over half."], "caution": "Some of these results are doubtful; see the notes after them.", "values": {"sites": {"Sc1": {"Vzz_1e21_V_per_m2": -0.7, "asymmetry": 0.04, "Vzz_axis": "along b", "isotope": "45Sc", "quadrupole_coupling_size_MHz": 3.72, "highest_NQR_line_MHz": 0.798}, "Sc2": {"Vzz_1e21_V_per_m2": 0.2, "asymmetry": 0.28, "Vzz_axis": "towards a neighbouring Ni", "isotope": "45Sc", "quadrupole_coupling_size_MHz": 1.04, "highest_NQR_line_MHz": 0.221}, "Ni1": {"Vzz_1e21_V_per_m2": 2.07, "asymmetry": 0.12, "isotope": "61Ni", "quadrupole_coupling_size_MHz": 8.11, "highest_NQR_line_MHz": 4.06}, "Ni2": {"Vzz_1e21_V_per_m2": -1.26, "asymmetry": 0.37, "isotope": "61Ni", "quadrupole_coupling_size_MHz": 4.95, "highest_NQR_line_MHz": 2.53}, "Ni3": {"Vzz_1e21_V_per_m2": null}, "Sn": {"Vzz_1e21_V_per_m2": 1.67, "asymmetry": 0.34}}}, "structure": {"cell": {"a": 4.558, "b": 13.664, "c": 6.46}, "sites": [["Sc", "4k", 0, 0, 0.2289], ["Sc", "8n", 0, 0.3248, 0.2422], ["Ni", "2b", 0.5, 0, 0], ["Ni", "4i", 0, 0.1641, 0], ["Ni", "4j", 0, 0.1579, 0.5], ["Sn", "2c", 0.5, 0, 0.5]], "relaxed_in": "r²SCAN", "starting_structure": "a calculated one from the Alexandria database"}, "ground_state": {"method": "r²SCAN", "program": "our DFT code", "energy_above_hull_meV_per_atom": 79, "magnetic_order": "none"}, "notes_on_the_results": {"notes": ["In 10²¹ V/m², Vzz comes out as −0.32 (asymmetry 0.64) at Ni3. That isn't given as a value, since it changes much with the k-points.", "At Sc2, a coarser mesh of k-points changes the gradient by 21%.", "The gradient at Ni1 and Ni2 is less sure than the known error says. In our repeats of gradients over 0.3 × 10²¹ V/m² that passed our other checks, our DFT code's and VASP's sizes differed by over a quarter at 17 of 48 sites of Ni and 12 of 44 of Ir, against 4% of all others.", "At Ni1, Ni2 and Sn, a coarser mesh of k-points may change the gradient by up to a quarter, or by 0.04 × 10²¹ V/m² where it is small."]}, "run_times": {"this_property": ["Our DFT code, r²SCAN single point with electric field gradients (12 atoms, 960 k-points): 38 s on 16 vCPUs (Intel Xeon).", "Our DFT code, r²SCAN single point with electric field gradients (12 atoms, 432 k-points): 82 s on 4 vCPUs (Intel Xeon).", "Together these used 16 vCPU-minutes."]}}